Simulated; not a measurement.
{"material": "ZrO2 with Gd on 12.5% of the cation sites, Ce on 6.25% of the cation sites and compensating vacancies on 3.12% of the O sites, stress-free", "series": ["Fluorite oxides with 4 Gd on cation sites, 2 Ce on cation sites and 2 anion vacancies, in a cell of 32 formula units, stress-free: the host changes", "ZrO2 with 4 X on cation sites, 2 Ce on cation sites and 2 anion vacancies, in a cell of 32 formula units, stress-free: the element X changes", "ZrO2 with 4 Gd on cation sites, 2 X on cation sites and 2 anion vacancies, in a cell of 32 formula units, stress-free: the element X changes", "ZrO2 with 2n Gd on cation sites, n Ce on cation sites and n anion vacancies, in a cell of 32 formula units, stress-free: the number n changes"], "method": "Plane-wave PAW DFT in our DFT code, with static nuclei, in a neutral periodic cell of 32 formula units, Zr26Gd4Ce2O62. Structures were searched with the learned potential PET-MAD, which also proposed the steps, and relaxed on r²SCAN+rVV10's forces at the k-point (¼, ¼, ¼). Values in r²SCAN, PBEsol and LDA are each relaxed again in that functional, on its own lattice, and HSE06's are single points on the r²SCAN+rVV10 structures. Energies, gaps and charges are taken on four k-points that include Γ, after a search for lower electronic states, which also tries spin in the main method, and in the others if the gap is narrow. A gap is between the last filled and the first empty level there, a defect's included. The smooth cutoff is centred at 570 eV, or 510 eV in HSE06. The cell's edges are free and its angles held, but for the monoclinic phase's own. The polar phase's long axis is a, its polar and spacer layers alternate along b, and its polar axis is c. Space groups are those of the pure oxides. Each phase was tested for a plateau by relaxing its atoms further, towards 0.001 eV/Å, and then its cell if they moved, and any fall of over 0.5 meV per formula unit was kept. The cations are in one fixed quasi-random arrangement. The 4f shell of Gd is held in the core. Coordinations are Hoppe's effective ones, with their weighted bond lengths. PET-MAD tried each compensating vacancy or guest anion on each site in turn, separately in each stress-free phase. With several such vacancies that reaches only a few of their arrangements, so a phase's lowest one may lie several to tens of meV per formula unit under the one that is given. The search for the tetragonal phase leans against forms in which Hf and Zr lose their eighth bond, and of two searches for a sevenfold phase, one that keeps it whole is preferred to one that half collapses. Two cells' levels are lined up by the mean electrostatic potential at their O atoms. There is no vibrational, surface or interface energy.", "known_errors": ["The checks against measurements give mean differences, for r²SCAN+rVV10 unless another method is named. Our marks were set beforehand. A value's is in brackets, and changes between compositions or stresses have to be within 50% of their size, with 80% going the right way.", "The polar phase's lattice constants, against measured ones of HfO2 with Ce, Y or Zr and of ZrO2: 0.6% off on 16 values (mark 1%). This met our marks.", "The HSE06 gap, against a film of Hf0.5Zr0.5O2: 6% too high on 1 value (mark 10%). This met our marks.", "The tetragonal phase's energy over the monoclinic's at 0 K, against the heats of that change in hot HfO2 and ZrO2: 28% too high on 2 values (mark 30%); the change is 98% off. This missed our marks.", "Whether the dopants with which one lab found a high remanent polarisation (Y, La, Sr, Ba, Nd, Sm and Er) favour polar over monoclinic HfO2, at 6.25%, more than those with a low one (Al, Ga, In, Mg, Co and Ni): 42 of 42 pairs go the right way. This met our marks. The order within either group wasn't tested.", "Which way HfO2's phases move with more Y, Sr, Ba, Mg or Ce, against experiment: 5 of 6 go the right way. This met our marks. The wrong one is Mg's.", "Other dopants weren't checked, nor the effects of vacancies or strain.", "VASP's r²SCAN+rVV10 differs by 6% on 23 energies (of 36 meV per formula unit on average).", "In undoped crystals, on 33 energies (of 47 meV per formula unit on average), the differences from the RPA are 6% for r²SCAN+rVV10, 33% for r²SCAN, 13% for PBEsol, 35% for LDA and 50% for HSE06.", "A doped cell's stress-free phases are searched twice, the second time harder. So a lower form may remain.", "Another quasi-random arrangement of the dopants changed 84 energies between phases by 24% on average, and 28 meV per formula unit at most."], "doubts": ["Some of these results are doubtful; see the notes after them."], "energy_over_the_monoclinic_phase_meV_per_formula_unit": {"antipolar orthorhombic (Pbca)": {"r²SCAN+rVV10": -12.8, "r²SCAN": 7.5, "PBEsol": 5.2, "HSE06": 23.2, "methods_agree_on_the_sign": "no among these, but there is no value in LDA"}, "tetragonal (P4₂/nmc)": {"r²SCAN+rVV10": -48.8, "r²SCAN": -27.7, "PBEsol": -30.6, "LDA": -67.0, "HSE06": -9.5, "methods_agree_on_the_sign": "yes"}}, "lowest_of_these": {"r²SCAN+rVV10": "tetragonal", "r²SCAN": "tetragonal", "PBEsol": "tetragonal", "LDA": "tetragonal", "HSE06": "tetragonal"}, "r²SCAN+rVV10_over_the_polar_phase_in_two_other_quasi_random_arrangements_searched_once_meV_per_formula_unit": ["no polar phase was found", {"monoclinic": -0.6, "antipolar": -7.7, "tetragonal": -66.4}], "phases": {"polar orthorhombic (Pca2₁)": {"search": "PET-MAD relaxed 379 starts, of which 115 kept this phase, and r²SCAN+rVV10 refined 4.", "not_found": "In r²SCAN+rVV10 it distorted past our own limits for counting it as that phase, or changed its variant. It ended 0.30 Å rms from the pure polar phase, with 7 atoms over 0.7 Å from its sites, and 41% of the way to the tetragonal phase. That end lies at -29.3 meV per formula unit from the monoclinic phase."}, "monoclinic (P2₁/c)": {"search": "PET-MAD relaxed 235 starts, of which 163 kept this phase, and r²SCAN+rVV10 refined 18.", "r²SCAN+rVV10": {"a_b_c_A": [5.394, 5.224, 5.234], "angles_deg": [90.0, 90.0, 98.4], "volume_per_cation_site_A3": 36.48, "by_element": {"Gd": {"coordination": 6.7, "bond_A": 2.313, "bader_charge_e": 2.21}, "Zr": {"coordination": 6.4, "bond_A": 2.137, "bader_charge_e": 2.67}, "Ce": {"coordination": 6.7, "bond_A": 2.274, "bader_charge_e": 2.4}, "O": {"coordination": 3.3, "bond_A": 2.159, "bader_charge_e": -1.34}}}, "r²SCAN": {"a_b_c_A": [5.412, 5.241, 5.248], "angles_deg": [90.0, 90.0, 98.6]}, "PBEsol": {"a_b_c_A": [5.378, 5.219, 5.231], "angles_deg": [90.0, 90.0, 99.0]}, "LDA": {"a_b_c_A": [5.331, 5.177, 5.191], "angles_deg": [90.0, 90.0, 98.8]}, "gap_eV": {"r²SCAN+rVV10": 2.19, "r²SCAN": 2.18, "PBEsol": 1.97, "LDA": 1.99, "HSE06": 3.77}, "lowest_sites_found": [{"what": "anion vacancy", "bonded_sites": ["Gd", "Zr", "Zr"], "nearest_dopant_A": 2.2, "nearest_vacancy_A": 6.3}, {"what": "anion vacancy", "bonded_sites": ["Zr", "Zr", "Zr"], "nearest_dopant_A": 3.6, "nearest_vacancy_A": 6.3}]}, "antipolar orthorhombic (Pbca)": {"search": "PET-MAD relaxed 203 starts, of which 185 kept this phase, and r²SCAN+rVV10 refined 18.", "r²SCAN+rVV10": {"a_b_c_A": [5.262, 5.126, 5.18], "volume_per_cation_site_A3": 34.93, "by_element": {"Gd": {"coordination": 6.8, "bond_A": 2.33, "bader_charge_e": 2.21}, "Zr": {"coordination": 6.7, "bond_A": 2.148, "bader_charge_e": 2.68}, "Ce": {"coordination": 7.2, "bond_A": 2.311, "bader_charge_e": 2.41}, "O": {"coordination": 3.4, "bond_A": 2.17, "bader_charge_e": -1.35}}}, "r²SCAN": {"a_b_c_A": [5.277, 5.137, 5.193]}, "PBEsol": {"a_b_c_A": [5.244, 5.115, 5.165]}, "gap_eV": {"r²SCAN+rVV10": 2.17, "r²SCAN": 2.13, "PBEsol": 1.93, "HSE06": 3.68}, "lowest_sites_found": [{"what": "anion vacancy", "bonded_sites": ["Zr", "Zr", "Zr"], "nearest_dopant_A": 3.7, "nearest_vacancy_A": 4.8}, {"what": "anion vacancy", "bonded_sites": ["Gd", "Zr", "Zr"], "nearest_dopant_A": 2.1, "nearest_vacancy_A": 4.8}]}, "tetragonal (P4₂/nmc)": {"search": "PET-MAD relaxed 171 starts, of which 171 kept this phase, and r²SCAN+rVV10 refined 18.", "r²SCAN+rVV10": {"a_b_c_A": [5.169, 5.151, 5.195], "volume_per_cation_site_A3": 34.58, "by_element": {"Gd": {"coordination": 7.5, "bond_A": 2.347, "bader_charge_e": 2.22}, "Zr": {"coordination": 6.7, "bond_A": 2.155, "bader_charge_e": 2.69}, "Ce": {"coordination": 7.7, "bond_A": 2.31, "bader_charge_e": 2.41}, "O": {"coordination": 3.5, "bond_A": 2.182, "bader_charge_e": -1.35}}, "rms_shift_from_the_pure_phase_A": 0.24, "share_of_Hf_and_Zr_with_eight_bonds_of_those_that_vacancies_allow": 0.77}, "r²SCAN": {"a_b_c_A": [5.182, 5.175, 5.235]}, "PBEsol": {"a_b_c_A": [5.154, 5.137, 5.174]}, "LDA": {"a_b_c_A": [5.113, 5.096, 5.12]}, "gap_eV": {"r²SCAN+rVV10": 2.34, "r²SCAN": 2.14, "PBEsol": 2.09, "LDA": 2.16, "HSE06": 3.84}, "lowest_sites_found": [{"what": "anion vacancy", "bonded_sites": ["Gd", "Zr", "Zr", "Zr"], "nearest_dopant_A": 2.4, "nearest_vacancy_A": 5.8}, {"what": "anion vacancy", "bonded_sites": ["Zr", "Zr", "Zr", "Zr"], "nearest_dopant_A": 4.1, "nearest_vacancy_A": 5.8}]}, "non-polar orthorhombic (Pbcn)": {"search": "PET-MAD relaxed 387 starts, of which 0 kept this phase, and r²SCAN+rVV10 refined 2.", "not_found": "In r²SCAN+rVV10 it relaxed to a structure nearer to the tetragonal phase. It ended 0.22 Å rms from the pure tetragonal phase, with 1 atom over 0.7 Å from its sites, and 14% of the way to the polar phase. That end lies at -35.9 meV per formula unit from the monoclinic phase."}}, "r²SCAN+rVV10_structure_of_the_polar_start's_end": {"cell_A": [[10.534, 0.0, 0.0], [0.0, 10.308, 0.0], [0.0, 0.0, 10.322]], "fractional_positions": {"Gd": "0.0072 0.0104 0.0160; 0.5006 0.4961 0.5244; 0.4967 0.7423 0.7736; 0.7379 0.5066 0.2648", "Zr": "0.0113 0.9996 0.5081; 0.0066 0.2457 0.2732; 0.9835 0.2402 0.7536; 0.0152 0.5130 0.9993; 0.0013 0.5014 0.5120; 0.9873 0.7396 0.2579; 0.9847 0.7482 0.7612; 0.2387 0.0010 0.2627; 0.2318 0.0080 0.7586; 0.2674 0.2387 0.9999; 0.2612 0.2352 0.5077; 0.2356 0.5109 0.7567; 0.2610 0.7465 0.0123; 0.2627 0.7443 0.5191; 0.5183 0.9998 0.0142; 0.5089 0.0007 0.5130; 0.4856 0.2372 0.7548; 0.4946 0.5050 0.0166; 0.4865 0.7399 0.2650; 0.7373 0.9874 0.2726; 0.7352 0.0059 0.7518; 0.7552 0.2328 0.0041; 0.7610 0.2366 0.4956; 0.7533 0.5061 0.7498; 0.7622 0.7324 0.0060; 0.7614 0.7372 0.5103", "Ce": "0.2381 0.4982 0.2663; 0.4990 0.2423 0.2586", "O": "0.1542 0.1496 0.1450; 0.1151 0.1288 0.3897; 0.1313 0.1441 0.6358; 0.1138 0.1550 0.8818; 0.0579 0.4011 0.1640; 0.1335 0.3738 0.4222; 0.0755 0.4034 0.6833; 0.1713 0.4032 0.9287; 0.1271 0.6451 0.1292; 0.1068 0.6327 0.3875; 0.1301 0.6371 0.6317; 0.1151 0.6424 0.8796; 0.0714 0.9076 0.2000; 0.1773 0.9023 0.4396; 0.0670 0.9084 0.6809; 0.1803 0.9038 0.9266; 0.3905 0.1041 0.1291; 0.3644 0.1072 0.3864; 0.3811 0.1122 0.6307; 0.3647 0.1061 0.8803; 0.3586 0.3644 0.1399; 0.3792 0.3581 0.3948; 0.3359 0.3555 0.6573; 0.4287 0.3469 0.9099; 0.3858 0.6129 0.1418; 0.3579 0.6196 0.3916; 0.3719 0.6137 0.6474; 0.3569 0.6037 0.8987; 0.3156 0.8393 0.1904; 0.4270 0.8457 0.4350; 0.3188 0.8554 0.6808; 0.4265 0.8421 0.9564; 0.6545 0.1152 0.1341; 0.6164 0.1191 0.3869; 0.6384 0.1472 0.6325; 0.6131 0.1418 0.8882; 0.6386 0.3747 0.0991; 0.6373 0.3638 0.4010; 0.5969 0.3910 0.7066; 0.6226 0.6454 0.1336; 0.6153 0.6394 0.3889; 0.6474 0.6339 0.6397; 0.6264 0.5923 0.8941; 0.5693 0.9017 0.1892; 0.6738 0.8946 0.4334; 0.5723 0.9190 0.6791; 0.6700 0.8871 0.9174; 0.8914 0.1752 0.1295; 0.8681 0.1100 0.3783; 0.8841 0.1126 0.6287; 0.8578 0.1129 0.8759; 0.8793 0.3660 0.9065; 0.8894 0.3642 0.3822; 0.8420 0.3621 0.6338; 0.8856 0.6084 0.1292; 0.8684 0.6177 0.3928; 0.8887 0.6143 0.6376; 0.8675 0.6108 0.8804; 0.8264 0.8502 0.1662; 0.9193 0.8528 0.4191; 0.8218 0.8500 0.6722; 0.9199 0.8380 0.9232"}}, "notes_on_the_results": {"doubts": ["The cell that is listed as the antipolar phase is strongly distorted, and lies 27% of the way to the cubic phase.", "In LDA, the antipolar phase relaxed to a structure nearer to the cubic phase. It ended 0.32 Å rms from the pure cubic phase, with 5 atoms over 0.7 Å from its sites, and 34% of the way to the antipolar phase.", "Of the Hf and Zr that could have eight bonds in the tetragonal cell, fewer keep them in r²SCAN (46%) than in r²SCAN+rVV10 (77%). So that cell has distorted there, and part of the difference between the functionals is one of structure."]}, "run_times": ["one phase's search with PET-MAD, and its r²SCAN+rVV10 relaxations in our DFT code, 20 runs (94 atoms): 799 to 5,103 s each on 8 vCPUs (AMD EPYC, Intel Xeon).", "tighter r²SCAN+rVV10 relaxations of the phases in our DFT code, 10 runs (94 atoms): 51 to 253 s each on 8 vCPUs (AMD EPYC, Intel Xeon).", "r²SCAN+rVV10 single points in our DFT code, with a search for lower electronic states and Bader charges (94 atoms): 2,135 s on 8 vCPUs (Intel Xeon).", "the phases, bands and saddle relaxed again in r²SCAN, in our DFT code, with steps from PET-MAD (94 atoms): 405 s on 8 vCPUs (Intel Xeon).", "tighter r²SCAN relaxations of the phases in our DFT code (94 atoms): 262 s on 8 vCPUs (Intel Xeon).", "r²SCAN single points in our DFT code, with a search for lower electronic states (94 atoms): 332 s on 8 vCPUs (Intel Xeon).", "the phases, bands and saddle relaxed again in PBEsol, in our DFT code, with steps from PET-MAD (94 atoms): 384 s on 8 vCPUs (Intel Xeon).", "tighter PBEsol relaxations of the phases in our DFT code (94 atoms): 129 s on 8 vCPUs (AMD EPYC).", "PBEsol single points in our DFT code, with a search for lower electronic states (94 atoms): 178 s on 8 vCPUs (AMD EPYC).", "the phases, bands and saddle relaxed again in LDA, in our DFT code, with steps from PET-MAD (94 atoms): 650 s on 8 vCPUs (Intel Xeon).", "tighter LDA relaxations of the phases in our DFT code (94 atoms): 83 s on 8 vCPUs (Intel Xeon).", "LDA single points in our DFT code, with a search for lower electronic states (94 atoms): 202 s on 8 vCPUs (Intel Xeon).", "HSE06 single points in our DFT code, with a search for lower electronic states (94 atoms): 3,535 s on 16 vCPUs (Intel Xeon).", "r²SCAN+rVV10 single points in our DFT code, with a search for lower electronic states (94 atoms): 192 s on 8 vCPUs (Intel Xeon)."]}